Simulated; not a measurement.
{"formula": "C4N2S2BrCl", "space_group": "Pnma", "property": "refractive index and optical absorption", "method": {"name": "r²SCAN+rVV10 by independent particles, moved to HSE06's gap, without excitons, local fields, phonons or spin–orbit coupling", "program": "dft", "known_error": "In our tests on three crystals of molecules or rare-gas atoms the refractive index was 6 to 9% too high, partly because their relaxed cells are denser than the measured ones."}, "notes": ["Local fields, which are strong in a molecule or a molecular ion, would lower the index most along its bonds, and can halve the birefringence.", "The onsets rest on HSE06's gap, which is too narrow in such crystals, and leave out excitons, which lower a real edge and so take back much of that error, or reverse it. In our two tests, that gap lay 0.3 and 0.4 eV above the measured edge of absorption.", "Coordinates of k are in the reciprocal axes of the conventional cell."], "caution": "The crystal's structure or ground state is in some doubt; see the notes after the results.", "values": {"refractive_index_at_long_wavelengths": 2.15, "electronic_permittivity": 4.6, "refractive_index_at_589_nm": 2.47, "refractive_index_at_589_nm_by_polarisation": {"along a": 3.21, "along b": 1.66, "along c": 2.3}, "birefringence_at_long_wavelengths": 0.958, "birefringence_at_589_nm": 1.554, "abbe_number": null, "onset_of_direct_absorption_at_1_per_μm_eV": 2.47, "onset_above_band_gap_eV": 0.11, "onset_of_direct_absorption_at_10_per_μm_eV": 2.54, "direct_absorption_at_589_nm_per_μm": 0, "efficiency_of_an_ideal_solar_cell_0.5_μm_thick_by_direct_absorption_percent": 12.1}, "structure": {"cell": {"a": 8.039, "b": 6.639, "c": 13.521}, "sites": [["C", "4c", 0.0085, 0.25, 0.0617], ["C", "4c", 0.1788, 0.25, 0.0799], ["C", "4c", 0.2933, 0.25, 0.9054], ["C", "4c", 0.3058, 0.25, 0.0122], ["N", "4c", 0.3644, 0.25, 0.4461], ["N", "4c", 0.4253, 0.25, 0.8512], ["S", "4c", 0.011, 0.25, 0.448], ["S", "4c", 0.1036, 0.25, 0.5924], ["Br", "4c", 0.2348, 0.25, 0.2163], ["Cl", "4c", 0.1043, 0.25, 0.8468]], "relaxed_in": "r²SCAN+rVV10", "starting_structure": "a measured one from the Crystallography Open Database"}, "ground_state": {"method": "r²SCAN+rVV10", "program": "dft", "energy_above_hull_meV_per_atom": 356, "magnetic_order": "none"}, "notes_on_the_results": {"notes": ["Every transition is moved up by 0.63 eV, which makes the least direct gap 2.46 eV, as in HSE06. The band gap in HSE06 is 2.36 eV, and without phonons nothing is absorbed between the two.", "The transition across r²SCAN+rVV10's least direct gap, at a point near k = (0.23, 0, 0), is weak: its Kane energy 2|p|²/m is 0.10 eV, as a mean over polarisations (0.00 along a, 0.00 along b and 0.29 along c). The first transition at that point whose mean Kane energy is 1 eV or more lies 0.37 eV higher. But absorption is strong just above that gap, so the transition across the least direct gap doesn't describe the edge.", "Some polarisation reaches 1 per μm at 2.46 eV, and at 2.61 eV all of them do, a spread of 0.15 eV. By axis, it is first reached at 2.48 eV along a, 2.61 eV along b and 2.46 eV along c.", "Up to 9 eV, the mean ε₂, smoothed by 0.1 eV, has peaks of 8.1 at 2.9 eV, 2.9 at 5.6 eV, 4.1 at 6.6 eV and 3.9 at 7.8 eV.", "The mean index rises by 1.0780 from 656 to 486 nm, for an Abbe number of 1.4, which doesn't count, since the crystal absorbs at or near those wavelengths.", "Sunlight (AM1.5G) offers 8.0 mA/cm² above the band gap of 2.36 eV, of which a film 500 nm thick on a mirror, with no reflection at its front, absorbs 6.4 by direct transitions. With only the radiative loss of a perfect absorber with that gap, a film's efficiency would be 12.1%.", "The remaining notes are on the crystal's structure and ground state.", "In our tests on crystals of molecules, so narrow a gap in r²SCAN+rVV10 was typically 25 to 40% narrower than HSE06's, which may itself be too narrow."]}, "run_times": {"this_property": ["HSE06 single point with band energies (40 atoms, 18 k-points, bands at 7 k-points): 51 s on 32 vCPUs (Intel Xeon).", "r²SCAN+rVV10 single point with independent-particle optics (40 atoms, 24 k-points, 12-point k-mesh for the optics, 246 bands, k·p interpolation between the k-points): 65 s on 16 vCPUs (Intel Xeon).", "r²SCAN+rVV10 single point with independent-particle optics (40 atoms, 24 k-points, 1 k-point for the optics, 61 empty bands): 41 s on 16 vCPUs (Intel Xeon).", "Together these used 55 vCPU-minutes."]}}